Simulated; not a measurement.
{"material": "Au(111) on YTaO₄(−111) (M′-fergusonite structure)", "family": "metal films on oxides and halides", "design": {"metal": "Au(111)", "substrate": "YTaO4(-111)"}, "interface": "Au(111) on YTaO₄(−111) (M′-fergusonite structure)", "metal_structure": "fcc", "model": "A clean film on a clean face, at 0 K. It is strained to a common cell with at least six of its atoms to a layer, and never to a smaller one or a multiple of that, even where the two lattices match, so it usually meets the face at many different sites. The work of adhesion is the work to part them, or twice the metal's surface energy if that is less. The contact angle follows from it by the Young–Dupré equation.", "method": "r²SCAN+rVV10 with PAW at 450 eV, in the DFT code. The learned potential PET-MAD searched for the face's reconstruction and the film's placing, and DFT relaxed the lowest that it found, with the ceramic's lower half held and the film's outer layers rigid. There is no dipole correction. Each material's crystal and surface energy, and an insulator's band edges, were calculated once beforehand, and aren't among this design's timed runs.", "check_against_measurements": {"summary": "The work of adhesion was compared with published wetting, mostly read at second hand (Harding 1970, Ogino 1973, Li 1992, Gladkikh 2015, and others). Nearly all is of liquid drops, whose works were divided by 0.78, the median ratio of the liquids' measured tensions to the calculated surface energies. On 46 pairs, changes were 0.73 J/m² off, against 0.84 for predicting none, but changes of substrate alone were no better than predicting none, and Fe, Co and Ni on silica came out about 1 J/m² too low. So the least change is supported only for a change of metal. A single contact angle, fitted to all pairs, does better, at 0.60. Pairs that reacted in the laboratory were left out, though some are allowed here, such as Ti on MgO. The angle was not scored, and the height and the barrier are unchecked. Three pairs that were found later, on Y₂O₃ and BaTiO₃, were missed by 0.4 to 0.6 J/m², and leave those figures nearly as they are. Only 16 of the listed crystals were compared, so the rest are unchecked, as are films of Sb, Bi and compounds.", "properties": {"work of adhesion": {"bar": "missed, with an error in a change of 0.73 J/m² where at most 0.45 was allowed, and 73% of signs right where 80% were needed", "least_change_taken_as_resolved": "0.8 J/m²"}}, "failed": {"a work of adhesion's change between two substrates": "an error in a change of 0.68 J/m², against a bar of 0.45 and 0.60 for predicting no change"}}, "warnings": ["There is no Hubbard U, and no spin unless the metal is a magnet, so electrons that pass to the oxide's cations are poorly described."], "work_of_adhesion_J_per_m2": 0.59, "work_to_part_J_per_m2": 0.59, "work_to_part_before_sides_relax_J_per_m2": 0.64, "work_to_part_by_PET_MAD_J_per_m2": 0.13, "given_back_as_sides_relax_J_per_m2": {"film": 0.01, "ceramic": 0.04}, "contact_angle_degrees": 121, "metal_surface_energy_J_per_m2": 1.22, "ceramic_surface_energy_mean_of_both_faces_J_per_m2": 1.17, "first_layer_above_highest_ceramic_atom_angstrom": 2.32, "first_layer_to_nearest_ceramic_atom": {"Au–O": {"least_angstrom": 2.45, "mean_angstrom": 3.03, "film_atoms": 13, "film_atoms_near_the_least": 4, "near_means_within_angstrom": 0.35}, "Au–Ta": {"least_angstrom": 3.38, "mean_angstrom": 4.06, "film_atoms": 13, "film_atoms_near_the_least": 2, "near_means_within_angstrom": 0.35}, "Au–Y": {"least_angstrom": 3.41, "mean_angstrom": 3.96, "film_atoms": 13, "film_atoms_near_the_least": 5, "near_means_within_angstrom": 0.35}}, "in_the_top_angstrom_of_a_cell_of_the_bare_face": "4 O", "area_angstrom2": 92.4, "film_principal_strains": [0.0486, -0.0688], "angle_as_laid_between_film_shortest_in_plane_bond_and_face_shortest_repeat_degrees": 9.9, "k_mesh": [4, 2, 1], "electron_barrier_with_HSE06_edges_eV": 2.42, "ceramic_HSE06_gap_on_its_mesh_eV": 5.75, "barrier_range_over_the_middle_atoms_eV": 0.3, "barrier_definition": "The bulk's HSE06 conduction edge, lined up on the electrostatic potential at the slab's middle atoms, less the slab's r²SCAN+rVV10 Fermi level. The range is the span of those atoms' line-ups. That span is between single sites of a thin, relaxed slab, and isn't the mean's error. In 173 test designs the innermost atoms alone moved the mean by at most about 0.25 eV.", "bulk_HSE06_and_r2SCAN_edges_seconds_on_16_CPUs": 59, "crystals": ["YTaO₄ is indexed in P2/c, with a = 5.103 Å, b = 5.430 Å, c = 5.291 Å, β = 96.4°, as DFT relaxed it. It started from the Crystallography Open Database's entry 1535553, which PET-MAD relaxed first."], "structure_relaxed_by_PET_MAD": {"cell_angstrom": [[3.322, 6.67, 0.0], [-10.532, 6.67, 0.0], [0.0, 0.0, 29.418]], "elements": ["O", "O", "O", "O", "O", "O", "O", "O", "Ta", "Ta", "Y", "Y", "Y", "Y", "Ta", "Ta", "O", "O", "O", "O", "O", "O", "O", "O", "O", "O", "O", "O", "O", "O", "O", "O", "Ta", "Ta", "Y", "Y", "Y", "Y", "Ta", "Ta", "O", "O", "O", "O", "O", "O", "O", "O", "O", "O", "O", "O", "O", "O", "O", "O", "Ta", "Ta", "Y", "Y", "Y", "Y", "Ta", "Ta", "O", "O", "O", "O", "O", "O", "O", "O", "Au", "Au", "Au", "Au", "Au", "Au", "Au", "Au", "Au", "Au", "Au", "Au", "Au", "Au", "Au", "Au", "Au", "Au", "Au", "Au", "Au", "Au", "Au", "Au", "Au", "Au", "Au", "Au", "Au", "Au", "Au", "Au", "Au", "Au", "Au", "Au", "Au", "Au", "Au", "Au", "Au", "Au", "Au", "Au", "Au", "Au", "Au", "Au", "Au", "Au", "Au", "Au"], "positions_angstrom": [[-1.443, 6.025, 5.5], [-8.37, 6.025, 5.5], [2.38, 6.428, 5.918], [-4.547, 6.428, 5.918], [-2.446, 2.156, 5.817], [-6.051, 8.826, 5.817], [0.356, 2.596, 6.27], [-3.249, 9.265, 6.27], [-2.784, 5.379, 6.612], [-6.389, 12.049, 6.612], [-1.149, 8.42, 6.638], [-8.076, 8.42, 6.638], [0.614, 4.918, 6.705], [-6.313, 4.918, 6.705], [-1.087, 1.455, 6.784], [-4.692, 8.125, 6.784], [-4.202, 4.014, 6.606], [-7.807, 10.684, 6.606], [-1.473, 4.443, 7.593], [-5.078, 11.113, 7.593], [-2.823, 6.965, 7.666], [-9.751, 6.965, 7.666], [0.487, 7.014, 7.735], [-6.441, 7.014, 7.735], [-1.162, 1.886, 8.756], [-4.767, 8.555, 8.756], [-1.18, 8.762, 8.892], [-8.108, 8.762, 8.892], [0.94, 4.472, 8.924], [-5.988, 4.472, 8.924], [-3.275, 4.917, 9.601], [-6.88, 11.587, 9.601], [0.477, 7.528, 9.661], [-6.45, 7.528, 9.661], [-1.184, 4.022, 9.783], [-4.789, 10.692, 9.783], [-2.987, 7.224, 9.878], [-9.914, 7.224, 9.878], [-4.648, 3.726, 10.021], [-8.251, 10.394, 10.017], [-0.876, 6.327, 10.14], [-7.808, 6.328, 10.115], [1.821, 6.789, 10.752], [-5.11, 6.786, 10.752], [-3.002, 2.48, 10.784], [-6.601, 9.155, 10.778], [0.592, 2.683, 10.912], [-3.011, 9.36, 10.911], [-4.665, 4.229, 11.955], [-8.274, 10.892, 11.945], [-1.336, 4.264, 12.005], [-4.938, 10.954, 12.008], [-2.72, 6.807, 12.092], [-9.629, 6.8, 12.107], [0.022, 7.224, 13.049], [-6.917, 7.219, 13.04], [0.498, 3.114, 12.87], [-3.105, 9.784, 12.872], [2.128, 6.32, 12.994], [-4.809, 6.333, 12.997], [-3.03, 2.808, 13.072], [-6.64, 9.486, 13.058], [-1.383, 5.878, 13.015], [-8.318, 5.866, 13.064], [-0.928, 1.964, 13.376], [-4.538, 8.637, 13.361], [-1.752, 9.061, 13.849], [-8.68, 9.078, 13.866], [0.378, 4.816, 13.75], [-6.555, 4.81, 13.763], [-2.706, 5.2, 14.161], [-6.377, 11.81, 14.139], [-8.575, 16.473, 16.623], [-9.391, 19.056, 16.678], [-4.741, 13.412, 16.626], [-5.642, 15.954, 16.627], [-6.462, 18.535, 16.626], [-10.625, 14.442, 16.573], [-0.982, 10.326, 16.668], [-1.829, 12.896, 16.577], [-2.672, 15.452, 16.57], [-6.858, 11.342, 16.672], [-7.724, 13.91, 16.595], [-3.074, 8.266, 16.62], [-3.906, 10.84, 16.666], [-9.036, 14.893, 19.114], [-9.881, 17.46, 19.112], [-5.227, 11.825, 19.111], [-6.09, 14.385, 19.093], [-6.944, 16.946, 19.088], [-7.794, 19.515, 19.086], [-1.442, 8.735, 19.098], [-2.288, 11.309, 19.108], [-3.14, 13.874, 19.112], [-3.998, 16.435, 19.078], [-8.173, 12.332, 19.099], [-0.211, 13.356, 19.098], [-4.387, 9.251, 19.103], [-9.466, 13.328, 21.55], [-10.32, 15.894, 21.55], [-5.671, 10.25, 21.55], [-6.524, 12.815, 21.55], [-7.378, 15.38, 21.55], [-8.232, 17.946, 21.55], [-1.875, 7.172, 21.55], [-2.729, 9.737, 21.55], [-3.583, 12.302, 21.55], [-4.436, 14.867, 21.55], [-5.29, 17.433, 21.55], [-0.641, 11.789, 21.55], [-1.495, 14.354, 21.55], [-8.643, 16.406, 23.918], [-9.497, 18.972, 23.918], [-4.848, 13.328, 23.918], [-5.702, 15.893, 23.918], [-6.555, 18.459, 23.918], [-10.731, 14.354, 23.918], [-1.052, 10.25, 23.918], [-1.906, 12.815, 23.918], [-2.76, 15.38, 23.918], [-6.936, 11.276, 23.918], [-7.789, 13.841, 23.918], [-3.14, 8.198, 23.918], [-3.994, 10.763, 23.918]]}, "structure_relaxed_by_DFT": {"cell_angstrom": [[3.322, 6.67, 0.0], [-10.532, 6.67, 0.0], [0.0, 0.0, 29.418]], "elements": ["O", "O", "O", "O", "O", "O", "O", "O", "Ta", "Ta", "Y", "Y", "Y", "Y", "Ta", "Ta", "O", "O", "O", "O", "O", "O", "O", "O", "O", "O", "O", "O", "O", "O", "O", "O", "Ta", "Ta", "Y", "Y", "Y", "Y", "Ta", "Ta", "O", "O", "O", "O", "O", "O", "O", "O", "O", "O", "O", "O", "O", "O", "O", "O", "Ta", "Ta", "Y", "Y", "Y", "Y", "Ta", "Ta", "O", "O", "O", "O", "O", "O", "O", "O", "Au", "Au", "Au", "Au", "Au", "Au", "Au", "Au", "Au", "Au", "Au", "Au", "Au", "Au", "Au", "Au", "Au", "Au", "Au", "Au", "Au", "Au", "Au", "Au", "Au", "Au", "Au", "Au", "Au", "Au", "Au", "Au", "Au", "Au", "Au", "Au", "Au", "Au", "Au", "Au", "Au", "Au", "Au", "Au", "Au", "Au", "Au", "Au", "Au", "Au", "Au", "Au"], "positions_angstrom": [[-1.443, 6.025, 5.5], [-8.37, 6.025, 5.5], [2.38, 6.428, 5.918], [-4.547, 6.428, 5.918], [-2.446, 2.156, 5.817], [-6.051, 8.826, 5.817], [0.356, 2.596, 6.27], [-3.249, 9.265, 6.27], [-2.784, 5.379, 6.612], [-6.389, 12.049, 6.612], [-1.149, 8.42, 6.638], [-8.076, 8.42, 6.638], [0.614, 4.918, 6.705], [-6.313, 4.918, 6.705], [-1.087, 1.455, 6.784], [-4.692, 8.125, 6.784], [-4.202, 4.014, 6.606], [-7.807, 10.684, 6.606], [-1.473, 4.443, 7.593], [-5.078, 11.113, 7.593], [-2.823, 6.965, 7.666], [-9.751, 6.965, 7.666], [0.487, 7.014, 7.735], [-6.441, 7.014, 7.735], [-1.162, 1.886, 8.756], [-4.767, 8.555, 8.756], [-1.18, 8.762, 8.892], [-8.108, 8.762, 8.892], [0.94, 4.472, 8.924], [-5.988, 4.472, 8.924], [-3.275, 4.917, 9.601], [-6.88, 11.587, 9.601], [0.477, 7.528, 9.661], [-6.45, 7.528, 9.661], [-1.184, 4.022, 9.783], [-4.789, 10.692, 9.783], [-2.987, 7.224, 9.878], [-9.914, 7.224, 9.878], [-4.65, 3.722, 10.025], [-8.251, 10.387, 10.018], [-0.878, 6.327, 10.138], [-7.815, 6.329, 10.088], [1.825, 6.786, 10.739], [-5.109, 6.777, 10.737], [-3.002, 2.487, 10.78], [-6.599, 9.162, 10.777], [0.584, 2.676, 10.892], [-3.018, 9.358, 10.889], [-4.681, 4.234, 11.949], [-8.297, 10.892, 11.932], [-1.328, 4.28, 11.99], [-4.922, 10.986, 12.001], [-2.726, 6.8, 12.078], [-9.617, 6.789, 12.115], [0.028, 7.225, 13.018], [-6.923, 7.206, 13.01], [0.494, 3.122, 12.842], [-3.109, 9.784, 12.844], [2.136, 6.317, 13.0], [-4.812, 6.334, 13.006], [-3.03, 2.821, 13.067], [-6.644, 9.497, 13.067], [-1.381, 5.888, 13.007], [-8.323, 5.862, 13.106], [-0.934, 1.972, 13.332], [-4.549, 8.641, 13.314], [-1.765, 9.026, 13.8], [-8.696, 9.067, 13.842], [0.364, 4.812, 13.743], [-6.577, 4.785, 13.779], [-2.728, 5.175, 14.117], [-6.461, 11.731, 14.079], [-8.521, 16.452, 16.464], [-9.312, 19.049, 16.5], [-4.654, 13.406, 16.349], [-5.588, 15.934, 16.43], [-6.408, 18.528, 16.444], [-10.562, 14.437, 16.389], [-0.93, 10.313, 16.504], [-1.772, 12.892, 16.4], [-2.604, 15.446, 16.362], [-6.801, 11.336, 16.47], [-7.678, 13.896, 16.401], [-3.022, 8.251, 16.444], [-3.843, 10.826, 16.476], [-9.002, 14.882, 18.889], [-9.853, 17.449, 18.882], [-5.196, 11.823, 18.853], [-6.056, 14.372, 18.831], [-6.906, 16.936, 18.85], [-7.765, 19.506, 18.857], [-1.423, 8.722, 18.867], [-2.265, 11.302, 18.875], [-3.129, 13.865, 18.87], [-3.966, 16.428, 18.832], [-8.136, 12.324, 18.861], [-0.194, 13.346, 18.863], [-4.369, 9.244, 18.866], [-9.506, 13.312, 21.241], [-10.359, 15.877, 21.241], [-5.71, 10.234, 21.241], [-6.564, 12.799, 21.241], [-7.418, 15.364, 21.241], [-8.272, 17.93, 21.241], [-1.915, 7.155, 21.241], [-2.769, 9.721, 21.241], [-3.622, 12.286, 21.241], [-4.476, 14.851, 21.241], [-5.33, 17.416, 21.241], [-0.681, 11.773, 21.241], [-1.535, 14.338, 21.241], [-8.683, 16.39, 23.608], [-9.537, 18.956, 23.608], [-4.888, 13.312, 23.608], [-5.741, 15.877, 23.608], [-6.595, 18.442, 23.608], [-10.771, 14.338, 23.608], [-1.092, 10.234, 23.608], [-1.946, 12.799, 23.608], [-2.8, 15.364, 23.608], [-6.976, 11.26, 23.608], [-7.829, 13.825, 23.608], [-3.18, 8.182, 23.608], [-4.034, 10.747, 23.608]]}, "run_times": ["search of a film's placings with PET-MAD (124 atoms): 105 s on 16 vCPUs (AMD EPYC).", "r²SCAN+rVV10 relaxation of a slab, 5 runs (52 to 124 atoms): 49 to 564 s each on 16 vCPUs (AMD EPYC, Intel Xeon).", "r²SCAN+rVV10 levels of a slab (124 atoms): 283 s on 16 vCPUs (Intel Xeon)."]}